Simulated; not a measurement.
{"material": "amorphous SiO₂/largely crystalline HfO₂ with an oxide layer of 75% Nb and 25% Li", "family": "dipole layers between amorphous silica and largely crystalline hafnia", "design": {"dopant": "Li", "codopant": "Nb", "share": 75}, "added_cations_1e14_per_cm2": {"Li": 1.81, "Nb": 5.44}, "method": "Learned potentials made this structure. NEP89 quenched the two films, and PET-MAD relaxed them, and then, with every mass set to 25 u, melted the middle of the stack at 5000 K, held it at 3200 K for 4.5 ps, cooled it to 1400 K in 9 ps and then to 100 K, and relaxed it. r²SCAN at 500 eV (PAW, Γ point, dipole correction) then relaxed it for up to 12 steps, towards 0.12 eV/Å. Atoms tagged 0 stayed where the potentials put them, and those tagged 2 moved as one body. The undoped stacks' and crystalline oxides' values were calculated beforehand in the DFT code, with the same PAW files. A threshold shift is the vacuum step of a blank, which is the same stack with a layer of HfO₂, less this stack's.", "check_against_measurements": "This method missed its check: for six elements, differences between mean shifts were 0.32 V off, where 0.25 was allowed and predicting no change gives 0.44. That supports a large change's direction, and not its size. The other quantities are unchecked. No measured shift was compared for Li. No measured shift was compared for Nb.", "limits": "There is no silicon channel, gate metal or fixed charge, and the layer was put at the interface by hand. The potentials have no explicit long-range electrostatics. PET-MAD's energies favour large dipoles more than r²SCAN's do, so it probably exaggerates differences between layers. The slab's free faces can set its gap. The melt's height is fixed by an assumed volume for each oxide, which the added thickness mostly repeats.", "note": "This is one small glass. Its step scatters from glass to glass by 0.6 to 1.2 V, depending on the layer, so only the mean of many is a prediction. A state's shares are as the DFT code divides it among the atoms, and another division would give other shares.", "zero_of_the_shifts": "The blank only adds HfO₂ to HfO₂, which should shift nothing, yet its vacuum step lies 0.26 ± 0.05 V from that of the stack with no layer, for an unknown cause. So the zero of these shifts is unsure by about that much, and those from the blank were mostly more negative than the measured ones.", "threshold_shift_of_all_cells_V": {"mean": -0.38, "standard_error": 0.066, "cells": 128, "mean_from_the_stack_with_no_layer": -0.116}, "r2SCAN": {"vacuum_step_hafnia_less_silica_eV": -1.18, "slab_gap_eV": 3.733, "highest_filled_state_shares": {"O": 0.95, "Si": 0.0, "Hf": 0.05, "Nb": 0.0, "Li": 0.0}, "lowest_empty_state_shares": {"O": 0.32, "Si": 0.0, "Hf": 0.06, "Nb": 0.62, "Li": 0.0}, "threshold_shift_V": 0.009, "largest_force_left_eV_per_angstrom": 0.117, "dopants": {"Li": {"effective_coordination_number": 2.9, "oxygen_bond_angstrom": 1.97, "share_of_its_oxygens_on_Si": 0.33, "share_of_its_oxygens_on_Hf": 0.83}, "Nb": {"effective_coordination_number": 4.1, "oxygen_bond_angstrom": 1.877, "share_of_its_oxygens_on_Si": 0.35, "share_of_its_oxygens_on_Hf": 0.39}}, "Si_O_Si_bridges": 43, "oxygens_on_one_Si": 10, "O_O_bonds": 0}, "structure_from_the_learned_potentials": {"cell_angstrom": [10.5, 10.5, 29.0], "elements": "O O O O O Si Si O O O O O O O Si O O Si O O O Si Si Si Si O O Si O O O Si O Si O O O O O O O Si O O O Si O Si O O Si Si O O Si O Si O O Si Si O O O Si O Si O O Si O Si Hf Hf Hf Hf Hf O O O O Hf O O Hf O Hf Hf Hf O O O O Hf O Hf O O O O O O O O O O O O O O O Hf Hf O Hf O Hf O O O Hf O Hf O O O O Hf O Hf O Hf Hf Hf O O O O O O O O O Hf O O O O Nb Li O Nb O O O Nb O O Li O O O O Nb O Nb Nb O", "tags": "111011110011111000011110100010110000011011011000010000010010110001100001212121212122212122111222111222212211211212212212111122111111212212212211111111111111111111111111", "positions_angstrom": [[4.548, 7.797, 12.047], [2.346, 7.864, 10.502], [2.275, 4.554, 9.922], [6.349, 4.383, 5.684], [6.856, 9.034, 9.074], [7.176, 6.512, 15.039], [1.884, 4.724, 11.502], [1.326, 8.461, 18.067], [3.03, 7.819, 6.037], [0.044, 4.913, 8.415], [10.251, 0.343, 9.836], [8.363, 5.358, 10.196], [7.748, 0.52, 10.52], [6.224, 5.823, 11.557], [2.991, 7.467, 11.953], [4.617, 9.996, 6.205], [5.6, 1.878, 5.691], [1.66, 4.864, 8.471], [2.139, 3.711, 7.439], [0.29, 8.301, 15.261], [6.944, 8.521, 11.56], [6.74, 5.204, 10.124], [2.49, 9.032, 9.358], [7.954, 4.515, 5.949], [6.08, 7.313, 12.235], [3.749, 8.804, 8.386], [10.024, 2.492, 7.37], [2.183, 3.877, 5.818], [6.327, 3.633, 9.824], [4.959, 3.397, 7.764], [2.271, 8.413, 13.084], [2.613, 2.159, 13.247], [3.728, 3.622, 5.388], [8.817, 10.15, 6.085], [9.662, 0.844, 5.353], [1.021, 2.878, 5.223], [1.15, 9.013, 8.383], [5.898, 3.37, 19.516], [6.306, 6.342, 9.04], [2.187, 6.271, 7.876], [1.967, 3.312, 12.262], [3.952, 0.767, 10.85], [5.723, 0.973, 8.163], [9.671, 8.245, 9.743], [2.726, 10.418, 10.187], [6.803, 7.678, 8.236], [1.872, 5.429, 5.409], [10.202, 9.527, 8.867], [5.679, 7.827, 7.067], [5.262, 10.335, 10.839], [5.149, 3.364, 6.136], [10.038, 2.383, 5.742], [9.385, 9.998, 7.586], [8.171, 4.303, 7.564], [5.798, 0.552, 6.581], [4.248, 2.091, 9.97], [9.48, 3.697, 8.312], [8.848, 3.365, 5.202], [9.472, 1.776, 11.997], [4.233, 8.568, 6.871], [6.72, 9.752, 10.52], [9.132, 2.799, 9.643], [7.244, 10.468, 6.201], [8.555, 5.945, 5.432], [9.135, 7.288, 6.151], [3.671, 1.301, 12.336], [5.43, 2.481, 8.968], [8.223, 7.359, 7.51], [0.26, 7.228, 6.329], [1.817, 6.752, 6.364], [8.934, 8.699, 5.35], [9.155, 1.379, 10.455], [0.901, 1.369, 23.361], [4.434, 4.775, 19.439], [3.495, 3.12, 22.276], [10.472, 8.184, 19.686], [8.744, 6.62, 22.253], [6.277, 2.5, 16.776], [2.379, 4.868, 21.981], [6.769, 1.018, 19.225], [7.624, 4.87, 21.969], [3.854, 2.54, 16.384], [4.866, 3.124, 23.75], [7.308, 10.114, 23.786], [6.16, 1.368, 23.373], [1.99, 1.817, 16.74], [3.496, 6.621, 22.274], [7.707, 6.824, 18.302], [8.742, 10.119, 22.252], [2.052, 3.117, 23.798], [9.23, 1.296, 18.031], [1.36, 0.291, 19.178], [9.031, 7.191, 12.343], [6.161, 4.869, 23.37], [10.11, 3.119, 23.728], [0.905, 4.867, 23.363], [4.12, 1.108, 17.877], [0.435, 3.263, 18.621], [9.769, 5.999, 17.531], [4.905, 1.376, 21.791], [4.906, 8.37, 21.79], [7.309, 6.62, 23.784], [2.051, 6.62, 23.79], [3.979, 10.084, 20.096], [7.625, 8.369, 21.966], [10.153, 1.373, 21.772], [5.703, 6.276, 18.628], [7.976, 4.881, 18.805], [10.153, 8.373, 21.773], [4.137, 8.754, 17.786], [3.517, 3.045, 20.165], [6.162, 8.367, 23.368], [7.552, 2.903, 18.522], [7.309, 3.121, 23.786], [0.904, 8.37, 23.361], [3.681, 6.591, 20.156], [3.494, 10.123, 22.273], [4.865, 10.123, 23.745], [9.178, 8.451, 18.092], [2.05, 10.12, 23.794], [4.839, 1.494, 19.709], [0.831, 6.407, 19.695], [7.986, 10.091, 18.419], [8.874, 6.825, 20.105], [10.112, 6.621, 23.728], [4.865, 6.621, 23.75], [8.7, 3.472, 16.864], [4.803, 8.171, 19.547], [7.043, 10.292, 16.614], [0.125, 2.463, 16.634], [6.74, 8.593, 19.066], [9.987, 4.944, 19.453], [8.742, 3.12, 22.253], [10.412, 1.468, 19.706], [2.377, 1.372, 21.978], [10.153, 4.868, 21.775], [10.374, 3.718, 15.054], [2.38, 8.373, 21.98], [4.903, 4.874, 21.79], [8.93, 3.013, 20.159], [10.109, 10.125, 23.727], [7.624, 1.369, 21.975], [4.025, 4.194, 17.531], [2.661, 10.147, 17.749], [6.612, 5.032, 15.475], [6.38, 7.219, 13.825], [7.504, 0.161, 13.893], [3.262, 2.929, 14.508], [8.536, 4.137, 15.14], [5.722, 8.829, 16.638], [8.69, 6.008, 14.654], [0.632, 7.174, 16.768], [9.237, 10.164, 20.115], [10.132, 9.777, 13.223], [7.775, 2.625, 14.305], [9.615, 6.642, 10.855], [1.552, 0.979, 13.683], [1.959, 6.172, 16.343], [5.199, 5.464, 16.742], [2.812, 5.876, 12.185], [0.413, 5.386, 11.459], [7.059, 7.405, 16.385], [2.373, 9.822, 15.767], [9.21, 0.801, 13.632], [9.863, 1.033, 15.389], [6.619, 1.18, 15.42], [1.344, 9.56, 14.244], [4.876, 0.984, 15.147]]}, "structure_after_r2SCAN": {"cell_angstrom": [10.5, 10.5, 29.0], "elements": "O O O O O Si Si O O O O O O O Si O O Si O O O Si Si Si Si O O Si O O O Si O Si O O O O O O O Si O O O Si O Si O O Si Si O O Si O Si O O Si Si O O O Si O Si O O Si O Si Hf Hf Hf Hf Hf O O O O Hf O O Hf O Hf Hf Hf O O O O Hf O Hf O O O O O O O O O O O O O O O Hf Hf O Hf O Hf O O O Hf O Hf O O O O Hf O Hf O Hf Hf Hf O O O O O O O O O Hf O O O O Nb Li O Nb O O O Nb O O Li O O O O Nb O Nb Nb O", "tags": "111011110011111000011110100010110000011011011000010000010010110001100001212121212122212122111222111222212211211212212212111122111111212212212211111111111111111111111111", "positions_angstrom": [[4.557, 7.723, 12.018], [2.375, 7.786, 10.451], [2.246, 4.514, 9.918], [6.349, 4.383, 5.684], [6.834, 9.033, 9.072], [7.211, 6.362, 14.954], [1.845, 4.68, 11.493], [1.277, 8.112, 17.764], [3.03, 7.819, 6.037], [0.044, 4.913, 8.415], [10.26, 0.353, 9.817], [8.379, 5.325, 10.088], [7.745, 0.505, 10.495], [6.255, 5.782, 11.508], [3.006, 7.374, 11.904], [4.617, 9.996, 6.205], [5.6, 1.878, 5.691], [1.66, 4.864, 8.471], [2.139, 3.711, 7.439], [0.145, 8.169, 15.068], [6.918, 8.519, 11.55], [6.752, 5.175, 10.073], [2.486, 8.997, 9.352], [7.954, 4.515, 5.949], [6.101, 7.266, 12.193], [3.749, 8.804, 8.386], [10.024, 2.492, 7.37], [2.183, 3.877, 5.818], [6.328, 3.602, 9.809], [4.959, 3.397, 7.764], [2.229, 8.29, 13.01], [2.434, 2.052, 13.181], [3.728, 3.622, 5.388], [8.817, 10.15, 6.085], [9.662, 0.844, 5.353], [1.021, 2.878, 5.223], [1.15, 9.013, 8.383], [5.805, 3.098, 19.342], [6.3, 6.331, 9.016], [2.187, 6.271, 7.876], [1.844, 3.252, 12.223], [3.918, 0.748, 10.834], [5.723, 0.973, 8.163], [9.653, 8.259, 9.752], [2.709, 10.373, 10.186], [6.803, 7.678, 8.236], [1.872, 5.429, 5.409], [10.202, 9.527, 8.867], [5.679, 7.827, 7.067], [5.252, 10.351, 10.85], [5.149, 3.364, 6.136], [10.038, 2.383, 5.742], [9.385, 9.998, 7.586], [8.171, 4.303, 7.564], [5.798, 0.552, 6.581], [4.22, 2.07, 9.952], [9.48, 3.697, 8.312], [8.848, 3.365, 5.202], [9.459, 1.754, 11.972], [4.233, 8.568, 6.871], [6.702, 9.751, 10.518], [9.12, 2.791, 9.63], [7.244, 10.468, 6.201], [8.555, 5.945, 5.432], [9.135, 7.288, 6.151], [3.57, 1.268, 12.307], [5.413, 2.466, 8.964], [8.223, 7.359, 7.51], [0.26, 7.228, 6.329], [1.817, 6.752, 6.364], [8.934, 8.699, 5.35], [9.149, 1.369, 10.43], [0.816, 1.092, 23.174], [4.341, 4.506, 19.274], [3.41, 2.842, 22.089], [10.465, 8.027, 19.478], [8.659, 6.342, 22.065], [6.166, 2.301, 16.633], [2.294, 4.59, 21.793], [6.703, 0.755, 19.033], [7.539, 4.593, 21.781], [3.745, 2.246, 16.289], [4.781, 2.846, 23.562], [7.223, 9.836, 23.599], [6.075, 1.09, 23.185], [1.886, 1.451, 16.758], [3.411, 6.344, 22.086], [7.644, 6.544, 18.183], [8.657, 9.842, 22.064], [1.968, 2.839, 23.61], [9.201, 0.985, 17.851], [1.141, -0.296, 19.141], [8.853, 7.054, 12.255], [6.076, 4.592, 23.182], [10.025, 2.841, 23.54], [0.82, 4.589, 23.176], [4.064, 0.784, 17.722], [0.368, 2.971, 18.499], [9.594, 5.716, 17.348], [4.82, 1.098, 21.603], [4.821, 8.092, 21.602], [7.224, 6.342, 23.596], [1.966, 6.342, 23.602], [3.862, 9.8, 19.899], [7.54, 8.091, 21.778], [10.068, 1.095, 21.584], [5.628, 6.0, 18.461], [7.893, 4.601, 18.705], [10.068, 8.096, 21.586], [4.059, 8.474, 17.604], [3.43, 2.756, 19.976], [6.077, 8.089, 23.18], [7.474, 2.647, 18.376], [7.224, 2.843, 23.598], [0.82, 8.093, 23.173], [3.593, 6.321, 19.968], [3.409, 9.845, 22.085], [4.78, 9.845, 23.557], [9.151, 8.208, 17.913], [1.965, 9.842, 23.606], [4.784, 1.218, 19.531], [0.737, 6.188, 19.471], [7.898, 9.811, 18.214], [8.818, 6.582, 19.928], [10.026, 6.343, 23.54], [4.78, 6.343, 23.562], [8.647, 3.182, 16.734], [4.738, 7.886, 19.356], [6.926, 10.106, 16.435], [0.049, 2.165, 16.511], [6.673, 8.334, 18.917], [9.928, 4.709, 19.289], [8.657, 2.842, 22.066], [10.334, 1.157, 19.544], [2.292, 1.094, 21.79], [10.068, 4.59, 21.588], [10.356, 3.435, 14.939], [2.295, 8.095, 21.792], [4.818, 4.596, 21.603], [8.853, 2.687, 19.98], [10.024, 9.848, 23.539], [7.539, 1.091, 21.787], [3.925, 3.932, 17.371], [2.56, 9.836, 17.653], [6.637, 4.88, 15.365], [6.405, 7.116, 13.775], [7.448, 0.047, 13.728], [3.016, 2.752, 14.51], [8.551, 3.954, 15.042], [5.621, 8.605, 16.41], [8.739, 5.86, 14.61], [0.415, 6.916, 16.515], [9.083, 9.909, 19.947], [10.049, 9.611, 12.975], [7.712, 2.491, 14.23], [9.59, 6.608, 10.806], [1.372, 0.855, 13.541], [1.665, 5.86, 16.004], [5.164, 5.155, 16.575], [2.838, 5.784, 12.157], [0.404, 5.407, 11.472], [7.06, 7.248, 16.294], [2.308, 9.623, 15.625], [9.195, 0.616, 13.498], [9.852, 0.699, 15.268], [6.528, 1.014, 15.245], [1.242, 9.41, 14.142], [4.784, 0.845, 14.94]]}, "run_times": ["melt and quench of 2 cells with the learned potential PET-MAD, 64 runs (168 atoms): 2,368 to 6,025 s each on 4 vCPUs (AMD EPYC, Intel Xeon).", "r²SCAN relaxation, 128 runs (168 atoms): 86 to 1,017 s each on 16 vCPUs (AMD EPYC, Intel Xeon).", "HSE06 single point, 4 runs (168 atoms): 381 to 480 s each on 16 vCPUs (AMD EPYC)."]}